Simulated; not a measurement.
{"subject": "Diffusion of one Mo adatom on bare tetragonal W₂N(001), of the β-Mo₂N type", "series": ["Adatoms on bare tetragonal W₂N(001), of the β-Mo₂N type, in which the adatom changes", "Mo adatoms on bare faces of compounds and semiconductors, in which the substrate changes"], "substrate": "The cell has W₆₄N₃₂ and one adatom, in 12.10 × 12.10 Å at 90°, and is 21.8 Å high. The slab was cut from the bulk crystal, with 4 atomic layers. The lowest 2 are held at the bulk's places. The best arrangements from annealing with the learned potential PET-MAD-S were at most 0.01 eV lower in DFT. Its lattice constants are r²SCAN+rVV10's. This ordered crystal is a model of the cubic phase, whose N atoms are disordered. So a structure in which the slab's atoms have moved far can count some of that gain as binding. The clean slab was relaxed in each semilocal method, also from one random shake, which found nothing lower by over 0.02 eV.", "method": {"rev-vdW-DF2": "Plane-wave PAW in the DFT code, with a cutoff of 510 eV (the middle of a smooth one), 3 × 3 k-points centred on Γ, Gaussian smearing of 0.15 eV extrapolated to zero, and a dipole correction. Sites and saddles were run without spin, unless a test of each found a lower magnetic state. Each site and saddle is converged to 0.03 eV/Å on DFT's own forces, and each saddle's DFT curvature along its path is negative or nearly zero, unless a doubt says otherwise. Forces had an SCF tolerance of 1e-6 eV an atom, which is looser than the default. Each energy had the default, and the program's search for lower electronic states. In a magnetic slab that search keeps the order of the slab's moments.", "r²SCAN+rVV10": "Converged in the same way in the same cell, with a cutoff of 510 eV. Its points began at rev-vdW-DF2's, and it had no search of its own for other sites or paths.", "RPBE": "Converged in the same way in the same cell, with a cutoff of 510 eV. Its points began at rev-vdW-DF2's, and it had no search of its own for other sites or paths.", "search": "The learned potential PET-MAD-S v1.6.0 and then PET-OMAD-S v1.0.0, corrected to this case's 32 rev-vdW-DF2 points, proposed the structures. From 9 unlike places it found 3 sites and traced 2 paths between sites. Exchange with the surface's atoms isn't covered. Every energy here is DFT's, but which sites a saddle joins, and the stability of each point in other directions, rest on that corrected potential.", "left_out": "The energies have no zero-point or thermal part, and no spin–orbit coupling. The cell is neutral, and the surface has no defects but those named."}, "known_errors": ["Against 87 measured barriers on flat faces, mostly of metals, r²SCAN+rVV10's median error is 26% (0.08 eV), more often too high than too low, which misses our mark of 20%. Between cases that share an adatom or a substrate and differ by over 0.1 eV, it has the right order in 169 of 186 pairs, with a mean error of 47% of the mean difference. The measurements have errors too, and those of different laboratories sometimes differ severalfold. Only 9 of them aren't on metals (Ge(001), Si(001), TiO2(110), graphene), and there the median error is 31% (0.09 eV), or 26% in PBEsol.", "Against 26 measured adsorption energies of metal atoms, nearly all on metals, r²SCAN+rVV10's median error is 26% (0.53 eV; always guessing the measured median gives 15%), and it binds too strongly in 21. That misses our mark of 10%.", "A harder search from other starts, begun on another potential, was made for 19 random cases of this sort (4 slower ones, on the less symmetric faces above all, had not ended, and may do worse). It changed 1 of 18 barriers by over 0.03 eV (+0.12 eV), and 3 more had a value in only one of the searches. Rearranged structures are only met by chance, and it met one over 0.1 eV below the usual search's lowest in 4 of those cases. In one its lowest site was 0.1 eV (3%) lower.", "Thicker or wider slabs of this sort weren't tried with an adatom."], "meanings": "An adsorption energy is from the clean slab and the free atom, and is negative where the atom binds. A barrier for hopping is the highest saddle on the lowest route that was found from the adatom's lowest site to a copy of it, less that site's energy. A structure counts as rearranged, and not as a site, if an atom of the slab has left its place, or if the adatom lies over 2 Å below where it would touch the slab from above (by covalent radii).", "doubts": ["Some of these results are doubtful; see the notes after them."], "energies_eV": {"barrier for hopping, in the easiest direction": {"rev-vdW-DF2": 0.996, "r²SCAN+rVV10": 0.968, "RPBE": 0.953}, "adsorption energy": {"rev-vdW-DF2": -4.952, "r²SCAN+rVV10": -4.172, "RPBE": -3.818}, "adsorption energy in the rearranged structure": {"rev-vdW-DF2": -6.273}}, "agreement_between_methods": ["The barrier for hopping spans 0.043 eV among these 3 methods, or 4% of their mean size.", "The adsorption energy spans 1.134 eV among these 3 methods, or 26% of their mean size.", "They agree on the sign of each energy that more than one of them gives."], "rates_per_second": {"about": "At 25, 100, 250 and 400 °C, for crossing one copy of that saddle from the site that its barrier counts from, by transition-state theory with no tunnelling or recrossing. Every method takes rev-vdW-DF2's prefactors, which treat the adatom alone, on a held slab, as a quantum harmonic oscillator. The prefactors haven't been checked against measurements, and an error of 0.1 eV in a barrier changes a rate 49-fold at 25 °C and 5.6-fold at 400 °C.", "hopping, in the easiest direction": {"prefactor": "1.6e12, 1.6e12, 1.6e12, 1.6e12 (from vibrations of 2.5, 3.4 and 5.5 THz at the site, and 4.2 and 7.0 THz across the saddle)", "rev-vdW-DF2": "2.3e-5, 5.6e-2, 4.1e2, 5.6e4", "r²SCAN+rVV10": "6.8e-5, 1.3e-1, 7.6e2, 9.1e4", "RPBE": "1.2e-4, 2.1e-1, 1.1e3, 1.2e5", "fastest_over_slowest": "5.3, 3.8, 2.6, 2.1"}}, "routes_in_rev-vdW-DF2": {"barrier for hopping, in the easiest direction": "Routes of this height span the whole plane. On the corrected potential one of them has 2 moves, of 2.6 and 2.6 Å, and advances by (-3.0, -3.0) Å."}, "sites_and_saddles_in_rev-vdW-DF2": {"lowest site": {"nearest_neighbours_A": "2 W at 2.55, 1 W at 2.65, 1 W at 2.66", "height_over_the_clean_slab's_outermost_atom_A": 1.35, "most_displaced_atom_of_the_slab": "W, by 0.13 Å", "adatom's_Bader_charge_e": -0.06, "adatom's_Hirshfeld_moment_muB": 0.0, "change_in_the_work_function_eV": -0.25, "atoms_around_the_adatom_A": "Mo 0.00 0.00 0.00; W -1.43 1.42 -1.55; W 1.43 -1.43 -1.55; W 1.48 1.48 -1.63; W -1.48 -1.48 -1.63; W 0.00 0.00 -3.41; N 3.10 -0.01 -1.44; N -0.01 3.10 -1.44; N -3.10 0.01 -1.44; N 0.01 -3.10 -1.44"}, "saddle of the hop": {"energy_over_the_lowest_site_eV": 0.996, "nearest_neighbours_A": "1 W at 2.34, 1 N at 2.41, 1 W at 2.46", "height_over_the_clean_slab's_outermost_atom_A": 1.55, "most_displaced_atom_of_the_slab": "W, by 0.15 Å", "adatom's_Bader_charge_e": 0.12, "adatom's_Hirshfeld_moment_muB": 0.0, "change_in_the_work_function_eV": -0.2, "adatom's_rough_share_of_the_motion_along_the_path": 0.91, "atoms_around_the_adatom_A": "Mo 0.00 0.00 0.00; W -0.19 -1.37 -1.89; N -1.82 0.19 -1.56; W -0.09 1.71 -1.76; W 2.70 -1.26 -1.78; N 1.30 -2.93 -1.65; W 2.77 1.63 -1.87; N 1.32 3.25 -1.57; W 1.33 0.24 -3.61; W -3.28 -1.39 -1.79; W -3.26 1.68 -1.89; W -1.74 0.13 -3.76"}, "other site 1": {"energy_over_the_lowest_site_eV": 0.144, "nearest_neighbours_A": "1 N at 1.99, 1 W at 2.37, 1 W at 2.76, 1 W at 2.77", "height_over_the_clean_slab's_outermost_atom_A": 1.43, "most_displaced_atom_of_the_slab": "N, by 0.43 Å", "adatom's_Bader_charge_e": 0.17, "adatom's_Hirshfeld_moment_muB": 0.0, "change_in_the_work_function_eV": -0.24, "atoms_around_the_adatom_A": "Mo 0.00 0.00 0.00; N 0.77 -0.76 -1.67; W -1.13 1.14 -1.74; W -1.07 -1.97 -1.61; W 1.98 1.08 -1.61; W 2.17 -2.16 -1.85; W 0.51 -0.50 -3.72; N -2.58 2.59 -1.48"}, "other site 2": {"energy_over_the_lowest_site_eV": 0.216, "nearest_neighbours_A": "1 N at 2.00, 1 W at 2.41, 2 W at 2.70", "height_over_the_clean_slab's_outermost_atom_A": 1.42, "most_displaced_atom_of_the_slab": "N, by 0.51 Å", "adatom's_Bader_charge_e": 0.16, "adatom's_Hirshfeld_moment_muB": 0.0, "change_in_the_work_function_eV": -0.22, "atoms_around_the_adatom_A": "Mo 0.00 0.00 0.00; N -0.71 -0.71 -1.74; W 1.28 1.28 -1.59; W 1.04 -1.83 -1.70; W -1.83 1.04 -1.70; W -2.15 -2.15 -1.65; W -0.44 -0.44 -3.77; N 1.08 1.08 -3.71; N 2.70 2.70 -1.38"}, "rearranged structure": {"energy_over_the_lowest_site_eV": -1.321, "nearest_neighbours_A": "1 N at 1.94, 1 W at 2.45, 1 W at 2.52", "height_over_the_clean_slab's_outermost_atom_A": 1.33, "most_displaced_atom_of_the_slab": "N, by 1.77 Å, with its neighbours 1 Mo at 1.94, 2 W at 1.99 Å", "adatom's_Bader_charge_e": 0.31, "adatom's_Hirshfeld_moment_muB": 0.0, "change_in_the_work_function_eV": -0.15, "atoms_around_the_adatom_A": "Mo 0.00 0.00 0.00; N -1.92 0.09 -0.24; W 1.02 -1.45 -1.69; W 1.10 1.66 -1.54; W -2.10 -1.43 -1.52; W -2.08 1.50 -1.63; W -0.58 0.10 -3.46; N 0.95 1.56 -3.61; N 2.53 -2.99 -1.36; W 2.50 0.11 -3.35"}}, "clean_surface": {"work_function_eV": {"rev-vdW-DF2": 4.22, "r²SCAN+rVV10": 3.87, "RPBE": 3.7}, "top_layer's_d_band_centre_from_the_Fermi_level_eV": {"rev-vdW-DF2": {"W": -0.22}}, "largest_Hirshfeld_moment_of_an_atom_muB": {"rev-vdW-DF2": 0.0, "r²SCAN+rVV10": 0.42, "RPBE": 0.0}}, "free_atom": {"moment_muB": {"rev-vdW-DF2": 6.0, "r²SCAN+rVV10": 6.0, "RPBE": 6.0}}, "notes_on_the_results": {"doubts": ["The search met a structure in which the atom has gone beneath the surface, or displaced or reacted with its atoms, and which is 1.32 eV lower in rev-vdW-DF2. So any barriers are those of a metastable adatom, and the barrier to that structure, which wasn't calculated, may be lower.", "The clean slab is magnetic in r²SCAN+rVV10 (up to 0.42 μB on an atom), but not in rev-vdW-DF2 and RPBE. That magnetism may be an error of the functional, which its values then carry."]}, "run_times": ["r²SCAN+rVV10 relaxation of a clean slab (96 atoms): 4,241 s on 16 vCPUs (AMD EPYC).", "rev-vdW-DF2 relaxation of a clean slab, 2 runs (96 atoms): 83 to 609 s each on 16 vCPUs (AMD EPYC).", "search for sites and paths on the learned potential PET-MAD-S v1.6.0 (97 atoms): 406 s on 8 vCPUs (AMD EPYC).", "rev-vdW-DF2 single points that steer the search in the DFT code, 6 runs (97 atoms): 71 to 322 s each on 16 vCPUs (AMD EPYC).", "search for sites and paths on the learned potential PET-OMAD-S v1.0.0, corrected to the DFT points so far, 4 runs (97 atoms): 172 to 215 s each on 8 vCPUs (AMD EPYC, Intel Xeon).", "rev-vdW-DF2 points that settle a minimum, and its search for lower states, in the DFT code, 5 runs (97 atoms): 636 to 748 s each on 16 vCPUs (AMD EPYC).", "rev-vdW-DF2 points that settle a saddle, and its search for lower states, in the DFT code (97 atoms): 1,147 s on 16 vCPUs (AMD EPYC).", "rev-vdW-DF2 single point of a clean slab, with the search for lower states, in the DFT code (96 atoms): 494 s on 16 vCPUs (AMD EPYC).", "rev-vdW-DF2 states of a free atom in the DFT code (1 atoms): 24 s on 8 vCPUs (AMD EPYC).", "rev-vdW-DF2 single points for the adatom's vibrations in the DFT code, 2 runs (97 atoms): 334 to 400 s each on 16 vCPUs (AMD EPYC).", "r²SCAN+rVV10 single point of a clean slab, with the search for lower states, in the DFT code (96 atoms): 2,862 s on 16 vCPUs (AMD EPYC).", "r²SCAN+rVV10 states of a free atom in the DFT code (1 atoms): 32 s on 8 vCPUs (AMD EPYC).", "r²SCAN+rVV10 points that settle a saddle, and its search for lower states, in the DFT code (97 atoms): 4,248 s on 32 vCPUs (Intel Xeon).", "r²SCAN+rVV10 points that settle a minimum, and its search for lower states, in the DFT code, 3 runs (97 atoms): 1,131 to 2,808 s each on 32 vCPUs (AMD EPYC).", "RPBE relaxation of a clean slab, 2 runs (96 atoms): 103 to 472 s each on 16 vCPUs (AMD EPYC).", "RPBE single point of a clean slab, with the search for lower states, in the DFT code (96 atoms): 574 s on 16 vCPUs (AMD EPYC).", "RPBE states of a free atom in the DFT code (1 atoms): 12 s on 8 vCPUs (AMD EPYC).", "RPBE points that settle a saddle, and its search for lower states, in the DFT code (97 atoms): 3,114 s on 16 vCPUs (AMD EPYC).", "RPBE points that settle a minimum, and its search for lower states, in the DFT code, 3 runs (97 atoms): 823 to 1,590 s each on 16 vCPUs (AMD EPYC)."]}